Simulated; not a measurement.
{"formula": "NaLi3(NO3)4", "space_group": "R32", "property": "relaxed structure and formation energy", "method": {"name": "r²SCAN", "program": "dft", "known_error": "On oxides and halides in our tests, it missed measured formation enthalpies by 0.07 eV per atom and volumes by 1% on average. Its competing phases and elements may have used any of our builds. Put on one zero, their energies agreed within 0.13 meV per atom in nine of ten, but about one magnetic run in fifty ended in another state."}, "notes": ["A learned potential took the relaxation's first steps, and DFT finished it. No distortion of lower symmetry was looked for, except any that an order of spins or orbitals brings, so the crystal may be unstable against one.", "The hull is built from a list of measured and predicted phases of these elements, in the same method. Most of those were relaxed by a learned potential and then loosely by DFT, which in a few left the potential's cell as it was.", "A label such as N1 counts that element's sites, in the structure's order.", "The formation energy is relative to bcc Na, bcc Li, N₂ molecules and O₂ molecules.", "Our list of phases has no other structure of this formula, so none was compared.", "The gap in r²SCAN is typically 20 to 30% too narrow, by our tests."], "structure": {"cell": {"a": 9.586, "c": 7.762}, "sites": [["Na", "3a", 0, 0, 0], ["Li", "9d", 0.5341, 0, 0], ["N", "3b", 0, 0, 0.5], ["N", "9e", 0.4621, 0, 0.5], ["O", "9e", 0.5925, 0, 0.5], ["O", "9e", 0.8696, 0, 0.5], ["O", "18f", -0.0007, 0.2034, 0.8175]], "relaxed_in": "r²SCAN", "before_relaxation": {"source": "a calculated one from the Alexandria database", "space_group": "R32", "cell": {"a": 9.752, "c": 7.981}, "sites": [["Na", "3a", 0, 0, 0], ["Li", "9d", 0.5323, 0, 0], ["N", "3b", 0, 0, 0.5], ["N", "9e", 0.4637, 0, 0.5], ["O", "9e", 0.5936, 0, 0.5], ["O", "9e", 0.8702, 0, 0.5], ["O", "18f", 0.0014, 0.2039, 0.8179]]}}, "values": {"formation_energy_eV_per_atom": -1.01, "energy_above_hull_meV_per_atom": 12, "cohesive_energy_eV_per_atom": 3.96, "band_gap_eV": 3.42, "gap_is_direct": true, "least_direct_gap_eV": 3.42, "density_g_per_cm3": 2.35, "volume_Å3_per_atom": 10.3, "magnetic_order": "none", "dimensions_of_bonding": 3, "is_polar": false, "nearest_neighbours_Å": {"N–O": 1.25, "Li–O": 2.05, "Na–O": 2.41}, "neighbours": {"Na": "6 O at 2.41 Å [NaO₆ trigonal prism; 6 more O at 3.18 Å]", "Li": "6 O (2 at 2.05, 2 at 2.14 and 2 at 2.17 Å) [LiO₆ octahedron, angles 76 to 101°]", "N1 and N2": "3 O at 1.25 Å", "O1 and O2": "1 N at 1.25 Å and 2 Li at 2.14 to 2.17 Å", "O3": "1 N at 1.25 Å, 1 Li at 2.05 Å and 1 Na at 2.41 Å"}, "shortest_distances_of_other_pairs_Å": {"Li–Li": 3.4, "Na–Li": 3.8}, "lowest_mixture_of_other_formulas": [{"formula": "LiNO3", "space_group": "R-3c", "share_of_atoms": 0.75, "formation_energy_eV_per_atom": -1.028, "structure_is_from": "the Materials Project"}, {"formula": "NaNO3", "space_group": "R-3c", "share_of_atoms": 0.25, "formation_energy_eV_per_atom": -1.001, "structure_is_from": "the Materials Project"}], "energy_above_that_mixture_meV_per_atom": 12}, "notes_on_the_results": {"notes": ["Through its 6 O, Na shares corners with 6 Li and 6 N. Through its 6 O, Li shares edges with 2 Li, and corners with 2 Na and 6 N. Through its 3 O, N1 shares corners with 6 Li. Through its 3 O, N2 shares corners with 2 Na and 4 Li.", "No moments survive from a start with parallel spins.", "The band gap is direct, at the zone-boundary point k = (0, 1, 0.5). Here k is in the reciprocal axes of the conventional cell."]}, "run_times": {"relaxation_and_ground_state": ["The learned potential PET-MAD, first guess at the structure, which DFT may not use (20 atoms): 14 s on 4 vCPUs (AMD EPYC).", "r²SCAN single point, 2 runs (20 atoms): 22 s (54 k-points, spin-polarised) and 24 s (176 k-points) on 4 vCPUs (Intel Xeon).", "r²SCAN relaxation (20 atoms, 54 k-points, 5 steps): 20 s on 4 vCPUs (Intel Xeon).", "r²SCAN single point with band energies (20 atoms, 54 k-points, bands at 63 k-points): 9 s on 16 vCPUs (Intel Xeon).", "r²SCAN single point with band energies (20 atoms, 54 k-points, bands at 11 k-points): 24 s on 4 vCPUs (Intel Xeon).", "Together these used 9.3 vCPU-minutes."]}}